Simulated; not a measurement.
{"subject": "Diffusion of one Bi adatom at a B step (with a triangular microfacet) of Re(0001)", "series": ["Adatoms at a B step (with a triangular microfacet) of Re(0001), in which the adatom changes", "Bi adatoms at a B step (with a triangular microfacet) of metals' close-packed faces, in which the substrate's metal changes"], "substrate": "The cell has Re₁₀₈ and one adatom, in 8.25 × 19.58 Å at 90°, and is 25.1 Å high. It was cut from the hcp crystal (a = 2.752 Å in r²SCAN+rVV10, and r²SCAN+rVV10's c/a of 1.618), with close-packed rows along x, and its lowest 54 atoms are held. The slab is the vicinal (1 0 -1 8) face, whose straight steps have no kinks and lie only four or five rows apart. The clean slab was relaxed in each semilocal method, also from one random shake, which found nothing lower by over 0.02 eV. No other reconstruction was tried, whatever the real face does.", "method": {"r²SCAN+rVV10": "Plane-wave PAW in the DFT code, with a cutoff of 450 eV (the middle of a smooth one), 4 × 2 k-points shifted off Γ, Gaussian smearing of 0.15 eV extrapolated to zero, and a dipole correction. Sites and saddles were run without spin, unless a test of each found a lower magnetic state. Each site and saddle is converged to 0.03 eV/Å on DFT's own forces, and each saddle's DFT curvature along its path is negative or nearly zero, unless a doubt says otherwise. Forces had an SCF tolerance of 1e-6 eV an atom, which is looser than the default. Each energy had the default, and the program's search for lower electronic states.", "PBEsol": "Converged in the same way at its own lattice constant (-0.0%), with a cutoff of 420 eV. Its points began at r²SCAN+rVV10's, and it had no search of its own for other sites or paths.", "RPBE": "Converged in the same way at its own lattice constant (+1.2%), with a cutoff of 420 eV. Its points began at r²SCAN+rVV10's, and it had no search of its own for other sites or paths.", "search": "The learned potential PET-MAD-S v1.6.0, corrected to this case's 43 r²SCAN+rVV10 points, proposed the structures. From 17 unlike places it found 5 sites and traced 5 paths between sites, and 2 exchanges with one surface atom, of which DFT followed the lowest if it came within about 0.6 eV of the hops. Every energy here is DFT's, but which sites a saddle joins, and the stability of each point in other directions, rest on that corrected potential. An exchange that DFT didn't follow can still end far below the adatom's lowest site.", "left_out": "The energies have no zero-point or thermal part, and no spin–orbit coupling. The cell is neutral, and the surface has no defects but those named."}, "known_errors": ["Against 5 measured barriers along steps, r²SCAN+rVV10's median error is 35% (0.27 eV), and against 10 measured Ehrlich–Schwoebel barriers it is 0.15 eV (120% of their mean size), with 0.68 eV the worst. PBEsol's are 39% and 136%, and RPBE's 30% and 98%. Always guessing the median measured value would err by 18% and 0.05 eV (44%), so both miss our marks. It was noticed afterwards that one measured descent probably counts from a trap at the step's brink. Counted so, r²SCAN+rVV10's median error falls to 0.10 eV (85%), which still misses. Real steps have kinks, at which descent can be easier. On flat faces, mostly of metals, r²SCAN+rVV10's barriers have a median error of 26% against 87 measurements, which misses our mark of 20%.", "Against 26 measured adsorption energies of metal atoms, nearly all on metals, r²SCAN+rVV10's median error is 26% (0.53 eV; always guessing the measured median gives 15%), and it binds too strongly in 21. That misses our mark of 10%.", "A harder search from other starts, begun on another potential, was made for 7 random cases of this sort (1 slower one had not ended, and may do worse). It changed none of 27 barriers by over 0.03 eV, and 1 more had a value in only one of the searches. Rearranged structures are only met by chance, and it met one over 0.1 eV below the usual search's lowest in none of those cases.", "In 4 random cases at steps, one more layer with a finer k-mesh and more vacuum changed barriers by a mean of 0.02 eV (4% of their mean size) and at most 0.05 eV, and adsorption energies by a mean of 0.01 eV (1% or less of their mean size) and at most 0.01 eV. It changed one case's Ehrlich–Schwoebel barriers by more, from +0.09 to -0.06 eV by a hop, and from -0.07 to -0.16 by exchange. Wider terraces weren't tried. "], "meanings": "An adsorption energy is from the clean slab and the free atom, and is negative where the atom binds. The terrace's hop runs along the step, between the first and second rows behind the edge's own. A barrier for descending counts from the lowest site at the brink, or from the terrace's if the brink has none. An Ehrlich–Schwoebel barrier is the descent's saddle less that of the terrace's hop. In an exchange the adatom takes the place of an atom of the edge, and pushes it out to the step's foot. Exchange on the terrace and along the foot isn't covered, though on some (100) faces it is the terrace's easier move.", "energies_eV": {"barrier for hopping on the terrace": {"r²SCAN+rVV10": 0.188, "PBEsol": 0.16, "RPBE": 0.173}, "barrier for hopping along the step's foot": {"r²SCAN+rVV10": 0.463, "PBEsol": 0.453, "RPBE": 0.406}, "barrier for descending by a hop": {"r²SCAN+rVV10": 0.328, "PBEsol": 0.372, "RPBE": 0.307}, "Ehrlich–Schwoebel barrier, by a hop": {"r²SCAN+rVV10": 0.352, "PBEsol": 0.414, "RPBE": 0.286}, "energy at the step's foot, from the terrace": {"r²SCAN+rVV10": -0.549}, "adsorption energy at the step's foot": {"r²SCAN+rVV10": -4.534, "PBEsol": -4.844, "RPBE": -3.762}}, "agreement_between_methods": ["The barrier for hopping along the step's foot spans 0.057 eV among these 3 methods, or 13% of their mean size.", "The adsorption energy at the step's foot spans 1.082 eV among these 3 methods, or 25% of their mean size.", "They agree on the sign of each energy that more than one of them gives."], "rates_per_second": {"about": "At 25, 100, 250 and 400 °C, for crossing one copy of that saddle from the site that its barrier counts from, by transition-state theory with no tunnelling or recrossing. Every method takes r²SCAN+rVV10's prefactors, which treat the adatom alone, on a held slab, as a quantum harmonic oscillator. The prefactors haven't been checked against measurements, and an error of 0.1 eV in a barrier changes a rate 49-fold at 25 °C and 5.6-fold at 400 °C.", "hopping on the terrace": {"prefactor": "1.2e12, 1.2e12, 1.2e12, 1.2e12 (from vibrations of 1.2, 1.6 and 3.9 THz at the site, and 1.6 and 3.8 THz across the saddle)", "note": "The barrier is under 3 kT from 400 °C in PBEsol and RPBE. The motion is then no longer by separate hops, and the rate is only a scale.", "r²SCAN+rVV10": "8.2e8, 3.6e9, 1.9e10, 4.8e10", "PBEsol": "2.4e9, 8.5e9, 3.5e10, 7.8e10", "RPBE": "1.5e9, 5.7e9, 2.7e10, 6.2e10", "fastest_over_slowest": "3, 2.4, 1.9, 1.6"}, "hopping along the step's foot": {"prefactor": "1.3e12, 1.3e12, 1.3e12, 1.3e12 (from vibrations of 1.9, 2.1 and 3.2 THz at the site, and 3.1 and 3.3 THz across the saddle)", "r²SCAN+rVV10": "1.9e4, 7.1e5, 4.4e7, 4.4e8", "PBEsol": "2.8e4, 9.7e5, 5.5e7, 5.2e8", "RPBE": "1.8e5, 4.2e6, 1.6e8, 1.2e9", "fastest_over_slowest": "9.2, 5.9, 3.5, 2.7"}, "descending by a hop": {"prefactor": "9.9e11, 9.9e11, 9.9e11, 9.9e11 (from vibrations of 1.2, 1.8 and 3.8 THz at the site, and 2.2 and 3.8 THz across the saddle)", "r²SCAN+rVV10": "2.8e6, 3.7e7, 6.9e8, 3.5e9", "PBEsol": "5.1e5, 9.4e6, 2.6e8, 1.6e9", "RPBE": "6.4e6, 7.1e7, 1.1e9, 5.0e9", "fastest_over_slowest": "13, 7.5, 4.2, 3.1"}}, "sites_and_saddles_in_r²SCAN+rVV10": {"terrace site": {"nearest_neighbours_A": "1 Re at 2.78, 1 Re at 2.79, 1 Re at 2.89", "distance_beyond_the_edge's_row_A": -2.97, "height_over_the_edge's_row_A": 2.45, "most_displaced_atom_of_the_slab": "Re, by 0.12 Å", "adatom's_Bader_charge_e": 0.09, "adatom's_Hirshfeld_moment_muB": 0.0, "change_in_the_work_function_eV": -0.14, "atoms_around_the_adatom_A": "Bi 0.00 0.00 0.00; Re -1.43 1.20 -2.07; Re 1.43 1.20 -2.07; Re 0.00 -1.13 -2.66; Re 0.00 3.44 -1.75; Re -2.75 -1.09 -2.74; Re 2.75 -1.09 -2.74"}, "saddle on the terrace": {"energy_over_the_terrace_site_eV": 0.188, "nearest_neighbours_A": "1 Re at 2.76, 1 Re at 2.79, 1 Re at 2.94", "distance_beyond_the_edge's_row_A": -3.75, "height_over_the_edge's_row_A": 2.38, "most_displaced_atom_of_the_slab": "Re, by 0.12 Å", "adatom's_Bader_charge_e": 0.07, "adatom's_Hirshfeld_moment_muB": 0.0, "change_in_the_work_function_eV": -0.14, "adatom's_rough_share_of_the_motion_along_the_path": 0.94, "atoms_around_the_adatom_A": "Bi 0.00 0.00 0.00; Re -0.20 2.03 -1.86; Re 1.25 -0.40 -2.46; Re -1.60 -0.38 -2.44; Re 2.55 1.92 -1.90; Re -2.93 1.93 -1.93; Re -0.18 -2.66 -3.01"}, "site at the brink": {"energy_over_the_terrace_site_eV": 0.212, "nearest_neighbours_A": "2 Re at 2.77, 1 Re at 2.92", "distance_beyond_the_edge's_row_A": -0.44, "height_over_the_edge's_row_A": 2.39, "most_displaced_atom_of_the_slab": "Re, by 0.10 Å", "adatom's_Bader_charge_e": 0.0, "adatom's_Hirshfeld_moment_muB": 0.0, "change_in_the_work_function_eV": -0.04, "atoms_around_the_adatom_A": "Bi 0.00 0.00 0.00; Re 1.45 0.95 -2.16; Re -1.45 0.95 -2.16; Re 0.00 -1.30 -2.61; Re 2.75 -1.25 -2.72; Re -2.75 -1.25 -2.72"}, "saddle of the descent by a hop": {"energy_over_the_terrace_site_eV": 0.54, "nearest_neighbours_A": "2 Re at 2.70", "distance_beyond_the_edge's_row_A": 1.12, "height_over_the_edge's_row_A": 2.01, "most_displaced_atom_of_the_slab": "Re, by 0.14 Å", "adatom's_Bader_charge_e": -0.02, "adatom's_Hirshfeld_moment_muB": 0.0, "change_in_the_work_function_eV": -0.05, "adatom's_rough_share_of_the_motion_along_the_path": 0.99, "atoms_around_the_adatom_A": "Bi 0.00 0.00 0.00; Re 1.50 -0.63 -2.16; Re -1.50 -0.63 -2.16; Re 0.00 -2.83 -2.68; Re 0.00 0.75 -3.89; Re 4.13 -0.61 -2.20"}, "site at the step's foot": {"energy_over_the_terrace_site_eV": -0.549, "nearest_neighbours_A": "2 Re at 2.93, 3 Re at 2.96", "distance_beyond_the_edge's_row_A": 2.59, "height_over_the_edge's_row_A": 0.36, "most_displaced_atom_of_the_slab": "Re, by 0.12 Å", "adatom's_Bader_charge_e": 0.0, "adatom's_Hirshfeld_moment_muB": 0.0, "change_in_the_work_function_eV": -0.06, "atoms_around_the_adatom_A": "Bi 0.00 0.00 0.00; Re 1.42 -2.39 -0.92; Re -1.42 -2.39 -0.92; Re 0.00 -1.07 -2.76; Re 1.42 1.30 -2.26; Re -1.42 1.30 -2.25; Re -2.76 -1.06 -2.67; Re 2.76 -1.06 -2.67; Re 0.00 3.61 -1.78"}, "saddle along the step's foot": {"energy_over_the_terrace_site_eV": -0.086, "nearest_neighbours_A": "1 Re at 2.72, 1 Re at 2.74, 2 Re at 3.11", "distance_beyond_the_edge's_row_A": 2.51, "height_over_the_edge's_row_A": 0.4, "most_displaced_atom_of_the_slab": "Re, by 0.24 Å", "adatom's_Bader_charge_e": 0.14, "adatom's_Hirshfeld_moment_muB": 0.0, "change_in_the_work_function_eV": -0.09, "adatom's_rough_share_of_the_motion_along_the_path": 0.89, "atoms_around_the_adatom_A": "Bi 0.00 0.00 0.00; Re 0.00 -2.57 -0.88; Re 0.00 1.47 -2.31; Re -1.36 -0.95 -2.63; Re 1.36 -0.95 -2.63; Re -2.75 -2.38 -0.94; Re 2.75 -2.38 -0.94; Re -2.76 1.39 -2.32; Re 2.77 1.39 -2.32"}}, "clean_surface": {"work_function_eV": {"r²SCAN+rVV10": 4.77, "PBEsol": 4.76, "RPBE": 4.51}}, "free_atom": {"moment_muB": {"r²SCAN+rVV10": 3.0, "PBEsol": 3.0, "RPBE": 3.0}}, "run_times": ["r²SCAN+rVV10 relaxation of a bulk metal in the DFT code (2 atoms): 15 s on 8 vCPUs (AMD EPYC).", "r²SCAN+rVV10 relaxation of a clean slab (108 atoms): 2,513 s on 16 vCPUs (AMD EPYC 9755).", "search for sites and paths on the learned potential PET-MAD-S v1.6.0 (109 atoms): 542 s on 8 vCPUs (AMD EPYC).", "r²SCAN+rVV10 single points that steer the search in the DFT code, 5 runs (109 atoms): 12 to 33 s each on one H100.", "search for sites and paths on the learned potential PET-MAD-S v1.6.0, corrected to the DFT points so far, 4 runs (109 atoms): 316 to 808 s each on 8 vCPUs (AMD EPYC, Intel Xeon).", "r²SCAN+rVV10 points that settle a minimum, and its search for lower states, in the DFT code, 4 runs (109 atoms): 66 to 114 s each on one H100.", "r²SCAN+rVV10 points that settle a saddle, and its search for lower states, in the DFT code, 3 runs (109 atoms): 73 to 78 s each on one H100.", "r²SCAN+rVV10 single point of a clean slab, with the search for lower states, in the DFT code (108 atoms): 2,092 s on 16 vCPUs (AMD EPYC 9755).", "r²SCAN+rVV10 states of a free atom in the DFT code (1 atoms): 44 s on 8 vCPUs (AMD EPYC).", "r²SCAN+rVV10 single points for the adatom's vibrations in the DFT code, 6 runs (109 atoms): 32 to 42 s each on one H100.", "PBEsol relaxation of a bulk metal in the DFT code (2 atoms): 9 s on 8 vCPUs (AMD EPYC).", "PBEsol relaxation of a clean slab, 2 runs (108 atoms): 116 to 790 s each on 16 vCPUs (AMD EPYC, AMD EPYC 9755).", "PBEsol single point of a clean slab, with the search for lower states, in the DFT code (108 atoms): 512 s on 16 vCPUs (AMD EPYC).", "PBEsol states of a free atom in the DFT code (1 atoms): 13 s on 8 vCPUs (AMD EPYC).", "PBEsol points that settle a minimum, and its search for lower states, in the DFT code, 3 runs (109 atoms): 33 to 46 s each on one H100.", "PBEsol points that settle a saddle, and its search for lower states, in the DFT code, 3 runs (109 atoms): 36 to 50 s each on one H100.", "RPBE relaxation of a bulk metal in the DFT code (2 atoms): 8 s on 8 vCPUs (AMD EPYC).", "RPBE relaxation of a clean slab, 2 runs (108 atoms): 121 to 845 s each on 16 vCPUs (AMD EPYC, AMD EPYC 9755).", "RPBE single point of a clean slab, with the search for lower states, in the DFT code (108 atoms): 647 s on 16 vCPUs (AMD EPYC).", "RPBE states of a free atom in the DFT code (1 atoms): 14 s on 8 vCPUs (AMD EPYC).", "RPBE points that settle a minimum, and its search for lower states, in the DFT code, 3 runs (109 atoms): 35 to 56 s each on one H100.", "RPBE points that settle a saddle, and its search for lower states, in the DFT code, 3 runs (109 atoms): 38 to 59 s each on one H100."]}